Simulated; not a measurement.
{"formula": "Fe5O8", "space_group": "C2/m", "property": "dielectric response", "method": {"name": "r²SCAN+U (U = 2.5 eV on Fe) finite displacements for the vibrations and the Born charges, by forces and Berry phases, and HSE06 perturbation theory for the electronic permittivity, at 0 K, in its magnetic order", "program": "dft", "known_error": "In our tests of this method on magnetic insulators in which HSE06 gave a value, most of them with a U, the electronic permittivity was typically 5% from the measured one (12 crystals, whose mean errors reached 10%), and the static one typically 7% (15, many measured at room temperature, whose mean errors reached 21%)."}, "notes": ["Perturbation theory here doesn't take r²SCAN with spin, so the electronic permittivity is HSE06's, on the same structure.", "The indices and the reflectance, at normal incidence, hold well below the gap and above the vibrations, and the polarisability is by Clausius and Mossotti's relation. A single permittivity is a mean over directions, and the single index and the reflectance follow from the mean electronic permittivity. The principal indices are listed lowest first, and the birefringence is their spread.", "Tensors have x along a and y in the plane of a and b, and a Born tensor is that of the atom at its site's listed position, with a row for each direction of the field. An element's sites are numbered in the structure's order.", "The listed frequencies are harmonic, at Γ and transverse, with each degenerate set given once. Stability away from Γ wasn't calculated.", "The remaining notes are on the crystal's structure and ground state.", "In our tests on oxides, the gap in r²SCAN with a U missed measured ones by 0.5 eV on average, and was about as often too wide as too narrow.", "r²SCAN+U can choose the wrong magnetic order, or give one to a crystal that really has none."], "caution": "Some of these results are doubtful; see the notes after them.", "values": {"static_permittivity": 16.8, "electronic_permittivity": 5.97, "ionic_permittivity": 10.9, "refractive_index": 2.44, "principal_refractive_indices": [2.336, 2.397, 2.588], "birefringence": 0.253, "reflectance_below_the_gap": 0.176, "electronic_polarisability_Å3_per_formula_unit": 20.9, "static_permittivity_tensor": [[13.8, 0, -0.4], [0, 17.6, 0], [-0.4, 0, 19.2]], "electronic_permittivity_tensor": [[5.55, 0, -0.33], [0, 5.74, 0], [-0.33, 0, 6.6]], "born_charges_e": [{"site": "Fe1", "mean": 3.6, "tensor": [[3.47, 0, -1.18], [0, 3.14, 0], [0.34, 0, 4.18]]}, {"site": "Fe2", "mean": 3.87, "tensor": [[2.49, 0, 0.26], [0, 4.25, 0], [-0.66, 0, 4.86]]}, {"site": "Fe3", "mean": 3.56, "tensor": [[3.93, 0, -0.22], [0, 3.87, 0], [-0.23, 0, 2.88]]}, {"site": "O1", "mean": -2.15, "tensor": [[-1.23, 0, 0.09], [0, -1.75, 0], [0.11, 0, -3.46]]}, {"site": "O2", "mean": -2.35, "tensor": [[-2.21, 0, 1.12], [0, -2.44, 0], [1.22, 0, -2.42]]}, {"site": "O3", "mean": -2.36, "tensor": [[-2.36, -0.17, -0.33], [-0.3, -2.75, -0.05], [-0.31, -0.22, -1.98]]}], "infrared_active_frequencies_cm-1": [172, 175, 220, 241, 257, 283, 334, 339, 365, 376, 404, 409, 441, 473, 540, 548, 651, 659], "permittivity_that_each_adds": [0.01, 0.22, 0.04, 0.12, 1.84, 1.37, 0.69, 1.03, 2.62, 1.1, 0.01, 0.46, 0.07, 0.32, 0.08, 0.31, 0.16, 0.44], "other_optical_frequencies_cm-1": [119, 160, 203, 213, 230, 263, 317, 335, 356, 366, 384, 440, 456, 499, 550, 590, 620, 732], "highest_polar_longitudinal_frequency_cm-1": 767}, "structure": {"cell": {"a": 9.654, "b": 5.815, "c": 5.033, "beta": 96.66}, "sites": [["Fe", "2a", 0, 0, 0], ["Fe", "4h", 0, 0.2582, 0.5], ["Fe", "4i", 0.2924, 0, 0.9339], ["O", "4i", 0.0996, 0, 0.3271], ["O", "4i", 0.3918, 0, 0.6438], ["O", "8j", 0.1285, 0.2293, 0.8576]], "relaxed_in": "r²SCAN+U (U = 2.5 eV on Fe)", "starting_structure": "a guess, made by putting other elements into another crystal's structure, and relaxing or resizing it with learned potentials"}, "ground_state": {"method": "r²SCAN+U", "program": "dft", "energy_above_hull_meV_per_atom": 83, "magnetic_order": "ferrimagnetic"}, "notes_on_the_results": {"notes": ["Of the 10.9 that the ions add to the mean permittivity, 2.62 comes from the vibration at 365 cm⁻¹ (kinetic energy 73% O and 27% Fe), 1.84 from that at 257 cm⁻¹ (51% Fe and 49% O) and 1.37 from that at 283 cm⁻¹ (70% O and 30% Fe). The lowest vibration that adds 0.1 or more is at 175 cm⁻¹ (95% Fe), and adds 0.22. The polar vibrations' mean frequency, weighted by what each adds and taken over inverse squares, is 322 cm⁻¹.", "The lowest optical vibration's kinetic energy is 83% Fe and 17% O, and the highest one's 94% O.", "Where the gap without exact exchange is narrow or closed, as it is here, HSE06's electronic permittivity can be far off.", "The structure's symmetry forbids piezoelectricity.", "For comparison, the crystal was relaxed again and calculated wholly in PBEsol, with a U of 3.5 eV on Fe. Its volume there is 0.8% smaller. That gives a mean electronic permittivity of 8.79 and a static one of 21.1, with the lowest vibration at 103 cm⁻¹. That relaxation, and any run in PBEsol with phonons or Berry phases, count in this record's times, but not in its values.", "The remaining notes are on the crystal's structure and ground state.", "The crystal's relaxation moved far from the starting structure.", "Another structure of this formula, one from the Materials Project in space group P4_332, lies 8 meV per atom below the crystal."]}, "run_times": {"this_property": ["r²SCAN+U finite-difference Γ-point phonons with their ground state (13 atoms, 288 k-points, spin-polarised): 12 min on 16 vCPUs (AMD EPYC).", "r²SCAN+U single point with Berry-phase polarisation, 24 runs (13 atoms, 392 k-points, spin-polarised): 59 s to 2.6 min each on 16 vCPUs (AMD EPYC), summing to 48 min.", "HSE06 single point (13 atoms, 64 k-points, spin-polarised): 2.8 min on 16 vCPUs (AMD EPYC).", "HSE06 DFPT permittivity and Born charges with their ground state (13 atoms, 64 k-points, spin-polarised): 26 min on 32 vCPUs (AMD EPYC).", "PBEsol+U single point, 12 runs (13 atoms, spin-polarised): from 7 s to 14 s (both of those: 64 k-points) on 4 vCPUs (AMD EPYC), summing to 2.0 min.", "PBEsol+U single point, 2 runs (13 atoms, spin-polarised): 13 s (384 k-points) and 15 s (288 k-points) on 16 vCPUs (AMD EPYC).", "PBEsol+U search for the lowest filling of the orbitals, 2 runs (13 atoms, 3×3×3 k-mesh, spin-polarised, light settings): 6 to 7 s each on 4 vCPUs (AMD EPYC).", "PBEsol+U relaxation (13 atoms, 126 k-points, spin-polarised, 6 steps): 14 s on 16 vCPUs (AMD EPYC).", "PBEsol+U single point with band energies, 3 runs (13 atoms, 288 k-points, spin-polarised): from 12 s (bands at 36 k-points) to 21 s (bands at 258 k-points) on 16 vCPUs (AMD EPYC), summing to 46 s.", "PBEsol+U DFPT Γ-point phonons, permittivity and Born charges with their ground state (13 atoms, 288 k-points, 1,152-point k-mesh for the field's response in a reduced basis, spin-polarised): 22 min on 32 vCPUs (AMD EPYC).", "Together these used 43 vCPU-hours."]}}